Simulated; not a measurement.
{"formula": "Sn", "space_group": "Fm-3m", "property": "surface energy and work function", "of": {"face": "(1 1 0)", "termination": "Sn, with Sn at 1.69 Å beneath it as cut"}, "method": {"name": "r²SCAN on a slab", "program": "dft"}, "notes": ["The cut breaks 37.1 Sn–Sn (3.38 Å) bonds per nm², for the two new faces together.", "The slab is bare and stoichiometric. A learned potential (PET-OMat) chose its cut and starting positions, from which r²SCAN relaxed it.", "The values leave out spin–orbit coupling.", "The remaining notes are on the crystal's structure and ground state.", "r²SCAN puts grey tin, the reference for Sn, about 0.1 eV per atom too far below white tin, the metal (against the real difference in Mehl et al., arXiv:2010.07168). So a metal's formation energy can be about 0.1 eV too high for each Sn atom, as our fit to measured intermetallics also finds, with a wide scatter. That changes its energy above the hull only where elemental Sn is a competing phase."], "caution": "Some of these results are doubtful; see the notes after them.", "structure": {"cell": {"a": 4.781}, "sites": [["Sn", "4a", 0, 0, 0]], "relaxed_in": "r²SCAN", "starting_structure": "a calculated one from the Materials Project", "slab": {"atoms": 9, "thickness_A": 15.2, "surface_cell": {"a": 3.38, "b": 4.78, "gamma": 90.0}}}, "values": {"surface_energy_J_per_m2": null, "work_function_eV": null}, "ground_state": {"method": "r²SCAN", "program": "dft", "energy_above_hull_meV_per_atom": 246, "magnetic_order": "none"}, "notes_on_the_results": {"notes": ["More than 3.5 Å below the face, neighbouring atoms move 2.1 Å against each other as the slab relaxes, so it may no longer be a piece of this crystal. So its figures are unreliable, and none is given as a value.", "The remaining notes are on the crystal's structure and ground state.", "The crystal's relaxation began in space group Immm with 1 atom in the primitive cell, and ended within 0.03 Å of the higher symmetry of space group Fm-3m.", "Started from a learned potential's guess instead, DFT relaxes the crystal into another form, with space group I4/mmm and 27.22 Å³ per atom, which is 16 meV per atom lower.", "Another structure of this formula, a measured one (COD 9008568) in space group Fd-3m, lies 246 meV per atom below the crystal."], "on_the_method": {"known_error": "None applies, since it gives no value."}}, "run_times": {"this_property": ["The learned potential PET-OMat, first guess at the structure, which DFT may not use (1 atom): 9 s on 4 vCPUs (AMD EPYC).", "The learned potential PET-OMat, screening and relaxations of candidate slabs, 3 runs (at most 112 atoms): from 18 s (1 face) to 50 s (7 faces) on 16 vCPUs (AMD EPYC), summing to 95 s.", "r²SCAN relaxation in a fixed cell, 4 runs (cell with vacuum): from 7 s (7 atoms, 121 k-points, 4 steps) to 1.8 min (18 atoms, 44 k-points, 23 steps) on 16 vCPUs (AMD EPYC), summing to 2.7 min.", "r²SCAN single point, 5 runs: from 18 s (6 atoms, 256 k-points, cell with vacuum) to 31 s (1 atom, 7,488 k-points) on 4 vCPUs (AMD EPYC), summing to 1.9 min.", "r²SCAN single point, 3 runs: from 15 s (2 atoms, 3,744 k-points) to 35 s (18 atoms, 96 k-points, cell with vacuum) on 16 vCPUs (AMD EPYC), summing to 66 s.", "Together these used 94 vCPU-minutes.", "These runs were for 4 cuts of its faces together."]}}